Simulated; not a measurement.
{"formula": "Al2SnOCl6", "space_group": "P2_1/c", "property": "orbital make-up of the electronic states", "method": {"name": "r²SCAN+rVV10, with Löwdin's projections of the states", "program": "our DFT code", "known_error": "In our tests on 61 crystals, our DFT code and VASP agreed within 0.05 eV on a centre and 1 point on a share nine times in ten, but another choice of orbitals often changes a share by 10 to 60% of itself, and typically moves a centre by 0.1 eV, or by 0.3 for an early metal's d and 0.7 for a metal's p."}, "notes": ["Our DFT code projects the states on free atoms' orbitals, made orthogonal by Löwdin's method, and our own script averages over energy, so counts and shares are approximate.", "A shell's centre is the mean energy of the middle 80% of its filled states, over all its element's atoms, and its marks are the means around their 10% and 90% points. Its count includes its share of the bonds, so a formally empty shell has one too.", "What a shell has below the lowest energy that is counted, as in the 2s bands of N, O and F, is left out, so its count can be short.", "Energies are from the valence-band top, and states are counted down to −12 eV, or −17 for Sn 5s. A shell may have gaps between its marks, so its centre is a mean and needn't be a level. Weight in a distant band can pull a mark far out, and the centre too.", "The shares of the highest filled and the lowest empty state are means over any states that are degenerate with them. Those within 0.3 eV can differ, since a flatter band nearby can outweigh that state.", "The rest of the states lies in shells that aren't named, such as most elements' outer s, or in no orbital, as between the atoms.", "These states are calculated without spin–orbit coupling, which would split Sn 5p.", "The remaining notes are on the crystal's structure and ground state.", "The gap of a halide in r²SCAN+rVV10 is typically 25 to 35% too narrow, by our tests.", "With spin–orbit coupling a gap in r²SCAN+rVV10 is usually too narrow, so it needn't be nearer the real one than the gap without."], "caution": "The crystal's structure or ground state is in some doubt; see the notes after the results.", "values": {"filled_shells": {"Al 3p": {"electrons_per_atom": 0.8, "centre_eV": -3.37, "lower_mark_eV": -5.2, "upper_mark_eV": -1.7}, "Sn 5s": {"electrons_per_atom": 1.9, "centre_eV": -3.95, "lower_mark_eV": -6.6, "upper_mark_eV": -0.1}, "Sn 5p": {"electrons_per_atom": 1.1, "centre_eV": -2.56, "lower_mark_eV": -3.5, "upper_mark_eV": -0.5}, "O 2p": {"electrons_per_atom": 5.2, "centre_eV": -4.14, "lower_mark_eV": -6.7, "upper_mark_eV": -2.0}, "Cl 3p": {"electrons_per_atom": 5.4, "centre_eV": -2.02, "lower_mark_eV": -3.9, "upper_mark_eV": -1.0}}, "shares_within_0.3_eV_of_the_valence_band_top_percent": {"Cl 3p": 60, "Sn 5s": 31, "Sn 5p": 8, "Al 3p": 1, "the rest": 1}, "shares_within_0.3_eV_of_the_conduction_band_bottom_percent": {"Sn 5p": 76, "Cl 3p": 10, "Al 3p": 2, "the rest": 11}, "shares_of_the_highest_filled_state_percent": {"Cl 3p": 59, "Sn 5s": 31, "Sn 5p": 8, "the rest": 1}, "shares_of_the_lowest_empty_state_percent": {"Sn 5p": 76, "Cl 3p": 10, "Al 3p": 2, "the rest": 12}}, "structure": {"cell": {"a": 9.337, "b": 12.003, "c": 12.432, "beta": 132.04}, "sites": [["Al", "4e", 0.0511, 0.0112, 0.1272], ["Al", "4e", 0.3649, 0.6163, 0.6313], ["Sn", "4e", 0.2279, 0.5219, 0.0191], ["O", "4e", 0.1415, 0.558, 0.5551], ["Cl", "4e", 0.0047, 0.1396, 0.4747], ["Cl", "4e", 0.0608, 0.0908, 0.8037], ["Cl", "4e", 0.2545, 0.1257, 0.2907], ["Cl", "4e", 0.3016, 0.7246, 0.47], ["Cl", "4e", 0.4398, 0.5161, 0.3192], ["Cl", "4e", 0.4953, 0.6869, 0.8358]], "relaxed_in": "r²SCAN+rVV10", "starting_structure": "a measured one from the Crystallography Open Database"}, "ground_state": {"method": "r²SCAN+rVV10", "program": "our DFT code", "energy_above_hull_meV_per_atom": 12, "magnetic_order": "none"}, "notes_on_the_results": {"notes": ["The remaining notes are on the crystal's structure and ground state.", "The ground state's band edges weren't searched for again with spin–orbit coupling, so its gap with that may be too wide."]}, "run_times": {"this_property": ["Our DFT code, r²SCAN+rVV10 single point with density of states (40 atoms, 3×3×3 k-mesh, 180-point k-mesh for the density of states): 1.7 min on 16 vCPUs (AMD EPYC)."]}}